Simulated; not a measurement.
{"formula": "Tl2TiO3", "space_group": "Pnma", "property": "Seebeck coefficient against doping and temperature", "of": {"carriers": "holes"}, "method": {"name": "Boltzmann equation at a constant relaxation time, on r²SCAN's bands with spin–orbit coupling", "program": "The DFT code and BoltzTraP2 26.3.1", "known_error": "In our only tests with gaps over 1 eV in r²SCAN, on three oxides and TiCoSb, whose gaps reach 2.2 eV, it fell short of all 14 measured coefficients, typically by a third. Our checks add no k-points between the lines that a note describes, so a value can occasionally be off by several times what they show, above all where many bands cross near an edge, as in a supercell."}, "notes": ["Each mass is that of one parabolic band with as many holes and the same conductivity or Seebeck coefficient.", "The values without an axis are for grains of all orientations side by side.", "While one sign of carrier conducts, the coefficient depends on how the relaxation time changes with energy, and not on its length. The second set of values has scattering in proportion to the density of states, which in doped crystals missed measurements by more, nearly always falling short, and sometimes had the wrong sign.", "Doping only moves the Fermi level in the static crystal's bands, which is crude at 10²¹ per cm³. Phonon drag and polarons are left out, and whether the crystal can be so doped or so heated isn't calculated.", "The remaining notes are on the crystal's structure and ground state.", "The gap in r²SCAN is typically 20 to 30% too narrow, by our tests.", "With spin–orbit coupling a gap in r²SCAN is usually too narrow, so it needn't be nearer the real one than the gap without."], "caution": "Some of these results are doubtful; see the notes after them.", "values": {"net_doping_per_cm3": [1e+18, 1e+19, 1e+20, 1e+21], "seebeck_coefficient_microvolt_per_K": {"300 K": [740, 542, 342, 135], "600 K": [777, 578, 379, 174], "900 K": [793, 595, 396, 192]}, "seebeck_coefficient_with_scattering_by_density_of_states_microvolt_per_K": {"300 K": [747, 548, 348, 131], "600 K": [767, 569, 369, 160], "900 K": [785, 587, 388, 184]}, "seebeck_coefficient_by_axis_microvolt_per_K": {"a": {"300 K": [745, 547, 347, 139], "600 K": [781, 583, 384, 178], "900 K": [796, 597, 398, 194]}, "b": {"300 K": [730, 531, 333, 132], "600 K": [776, 578, 379, 177], "900 K": [803, 605, 406, 206]}, "c": {"300 K": [738, 540, 340, 133], "600 K": [772, 574, 375, 169], "900 K": [787, 589, 390, 185]}}, "conductivity_over_relaxation_time_1e18_per_ohm_m_s": {"300 K": [0.0085, 0.085, 0.86, 9.6], "600 K": [0.0092, 0.092, 0.92, 9.3], "900 K": [0.0085, 0.085, 0.85, 8.3]}, "conductivity_over_relaxation_time_by_axis_1e18_per_ohm_m_s": {"a": {"300 K": [0.011, 0.11, 1.1, 12], "600 K": [0.012, 0.12, 1.2, 12], "900 K": [0.011, 0.11, 1.1, 11]}, "b": {"300 K": [0.0035, 0.035, 0.35, 3.7], "600 K": [0.0036, 0.036, 0.36, 3.6], "900 K": [0.0034, 0.034, 0.34, 3.4]}, "c": {"300 K": [0.011, 0.11, 1.1, 13], "600 K": [0.012, 0.12, 1.2, 12], "900 K": [0.011, 0.11, 1.1, 10]}}, "fermi_level_below_the_valence_band_top_eV": {"300 K": [-0.17, -0.11, -0.05, 0.04], "600 K": [-0.37, -0.25, -0.13, 0.01], "900 K": [-0.58, -0.4, -0.22, -0.02]}, "conductivity_mass_in_electron_masses": {"300 K": [3.3, 3.3, 3.3, 2.9], "600 K": [3.1, 3.1, 3.1, 3.0], "900 K": [3.3, 3.3, 3.3, 3.4]}, "seebeck_mass_in_electron_masses": {"300 K": [6.8, 6.7, 6.6, 5.3], "600 K": [4.5, 4.5, 4.4, 3.8], "900 K": [3.4, 3.4, 3.4, 3.0]}, "highest_power_factor_over_relaxation_time_1e10_W_per_m_K2_s": {"300 K": 18, "600 K": 28, "900 K": 30}, "doping_at_that_power_factor_per_cm3": {"300 K": 7e+20, "600 K": 9e+20, "900 K": 1e+21}, "seebeck_coefficient_at_that_power_factor_microvolt_per_K": {"300 K": 171, "600 K": 185, "900 K": 192}, "gap_of_these_bands_eV": 2.26}, "structure": {"cell": {"a": 12.559, "b": 3.793, "c": 9.744}, "sites": [["Tl", "4c", 0.1019, 0.25, 0.1393], ["Tl", "4c", 0.1538, 0.25, 0.7628], ["Ti", "4c", 0.4037, 0.25, 0.9645], ["O", "4c", 0.0546, 0.25, 0.4617], ["O", "4c", 0.3036, 0.25, 0.0937], ["O", "4c", 0.3448, 0.25, 0.7938]], "relaxed_in": "r²SCAN", "starting_structure": "a calculated one from the Materials Project"}, "ground_state": {"method": "r²SCAN", "program": "dft", "energy_above_hull_meV_per_atom": 0, "magnetic_order": "none"}, "notes_on_the_results": {"notes": ["The bands have a gap of 2.26 eV, against a gap of 2.36 eV without spin–orbit coupling.", "The sums count the calculated bands' states within 1.2 eV of the band edges, with BoltzTraP2's limit on the Fermi function's argument (fd._FD_XMAX) set to 60. For the second set, our script finds the mean squared velocity at each energy in bins of 0.005 meV, on up to eight randomly shifted k-meshes.", "BoltzTraP2 interpolated the bands from 1,071 k-points that symmetry leaves distinct, and misses further points near the edges by about 1 meV. The crystal's lattice planes lie up to 12.6 Å apart, so each k-point near a band edge was put on a line of 16 across the zone, at right angles to those planes. As a check, the sums were repeated with lines of half as many, and with a Fourier series that is smoother from one line to the next, each time with other random shifts. That changes the given tables of Seebeck coefficients and conductivities by 3% or less, with a coefficient's size taken as at least 86 μV/K and at most 500.", "The highest power factor is sought among the dopings of 10¹⁷ to 10²¹ per cm³ that give the coefficient the carriers' own sign, and leave the Fermi level within 0.5 eV of the gap. At 900 K it is still rising at one of those limits."]}, "run_times": {"this_property": ["r²SCAN+SOC single point with band energies, 3 runs (24 atoms, 20 k-points): from 26 s (bands at 24 k-points) to 82 s (bands at 123 k-points) on 16 vCPUs, summing to 3.0 min.", "r²SCAN+SOC single point with band energies, 5 runs (24 atoms, 20 k-points, bands at 168 k-points): 2.6 to 7.3 min each on 16 vCPUs (Intel Xeon), summing to 24 min.", "BoltzTraP2, band interpolation and Boltzmann transport, 3 runs (24 atoms, 16 bands): from 11 s (558 irreducible k-points) to 17 s (1,071 irreducible k-points) on 4 vCPUs (AMD EPYC), summing to 43 s.", "Together these used 7.3 vCPU-hours."]}}